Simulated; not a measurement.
{"formula": "Co2(OH)3Cl", "space_group": "C2/m", "property": "surface energy and band edges", "of": {"face": "(1 1 0)", "termination": "half a plane of Co, with H at 0.89 Å beneath it as cut"}, "method": {"name": "r²SCAN+U (U = 2.3 eV on Co) on a slab, with HSE06 for the band edges that are marked so", "program": "dft", "known_error": "Magnets with a gap are untested, and on ten faces of other crystals ionisation energies were on average 0.8 eV too low in r²SCAN and 0.4 eV off in HSE06, and up to 1.7 and 1.1 too low. No slab in those tests had a U."}, "notes": ["The slab was started in the crystal's magnetic order, and no other was tried at the face.", "The band edges are the crystal's own, and leave out the face's states in the gap.", "The moments are sizes, for each element's outermost atoms, however deep those lie. Each is within a sphere whose radius is about 0.4 of its atom's shortest bond, so a change in that bond at the face changes the value by that alone.", "The cut leaves half of one plane on each side, and a face that ends in a whole plane can have very different values.", "The cut breaks 5.6 Co–O (2.05 to 2.06 Å) and 2.8 Co–Cl (2.61 Å) bonds per nm², besides 5.6 H–Cl (2.30 Å) contacts, for the two new faces together.", "The slab is bare and stoichiometric. A learned potential (PET-OMat) chose its cut and starting positions, from which r²SCAN+U relaxed it, with its middle held. A reconstruction may have been missed.", "The remaining notes are on the crystal's structure and ground state.", "In our tests on oxides, the gap in r²SCAN with a U missed measured ones by 0.5 eV on average, and was about as often too wide as too narrow.", "r²SCAN+U can choose the wrong magnetic order, or give one to a crystal that really has none.", "With a U, an order of the d orbitals can distort a crystal far more than it really does."], "caution": "Some of these results are doubtful; see the notes after them.", "values": {"surface_energy_J_per_m2": 0.75, "ionisation_energy_eV": 6.45, "electron_affinity_eV": 3.42, "ionisation_energy_hse06_eV": 7.13, "electron_affinity_hse06_eV": 2.82, "gap_at_face_eV": 2.11, "filled_surface_states_above_valence_top_eV": 0.12, "empty_surface_states_below_conduction_bottom_eV": 0.8, "tensile_surface_stress_averaged_over_directions_N_per_m": 0.3, "outer_atoms_move_out_from_slab_middle_A": {"Co": -0.11}, "moment_within_spheres_of_topmost_atoms_μB": {"Co": 2.47}, "their_moment_within_spheres_in_the_crystal_μB": {"Co": 2.6}}, "structure": {"cell": {"a": 10.385, "b": 6.887, "c": 6.219, "beta": 118.01}, "sites": [["Co", "2a", 0, 0, 0], ["Co", "2c", 0, 0, 0.5], ["Co", "4e", 0.25, 0.25, 0], ["O", "4i", 0.2322, 0, 0.1624], ["O", "8j", 0.0329, 0.1964, 0.7708], ["H", "4i", 0.2732, 0, 0.3376], ["H", "8j", 0.0341, 0.3042, 0.2716], ["Cl", "4i", 0.2827, 0, 0.7149]], "relaxed_in": "r²SCAN+U (U = 2.3 eV on Co)", "starting_structure": "a calculated one from the Materials Cloud three-dimensional crystals database, as copied in the data set Massive Atomic Diversity", "slab": {"atoms": 108, "thickness_A": 16.5, "surface_cell": {"a": 6.87, "b": 10.38, "gamma": 90.1}}}, "ground_state": {"method": "r²SCAN+U", "program": "dft", "energy_above_hull_meV_per_atom": 0, "magnetic_order": "ferrimagnetic", "kind_of_order_is_decided_in_this_method": false}, "notes_on_the_results": {"notes": ["Relaxing moves Cl atoms by up to 3.8 Å, so the values are of a face that has rearranged, and may no longer end as it was cut.", "In HSE06 the crystal and the slab may have their open shells in different states, so its band edges are less sure.", "In the slab's middle, the orbitals that have a U started from the crystal's own filling. Near its faces they went on from a thinner slab's, which had started from that too. The free atoms were slightly shaken. Some or all of the outer Co ions ended in another filling than the crystal's. The outer ions' other fillings weren't searched, and one may lie lower.", "The remaining notes are on the crystal's structure and ground state.", "The crystal's structure is within 0.1 Å of space group R-3m.", "The crystal's relaxation began in space group R-3m with 18 atoms in the primitive cell, and didn't keep that symmetry.", "The magnetic order is undecided, since the lowest states are too close to rank with confidence."]}, "run_times": {"this_property": ["The learned potential PET-OMat, first guess at the structure, which DFT may not use (18 atoms): 9 s on 4 vCPUs (Intel Xeon).", "The learned potential PET-OMat, screening and relaxations of candidate slabs, 4 runs: from 2.3 min (at most 96 atoms, 1 face) to 8.7 min (at most 96 atoms, 11 faces) on 16 vCPUs, summing to 19 min.", "r²SCAN+U single point, 12 runs (spin-polarised): from 13 s (36 atoms, 30 k-points) to 10 min (90 atoms, 12 k-points, cell with vacuum) on 16 vCPUs, summing to 33 min.", "r²SCAN+U single point, 2 runs (18 atoms, 72 k-points, spin-polarised): 38 to 39 s each on 4 vCPUs (Intel Xeon).", "r²SCAN+U relaxation in a fixed cell, 9 runs (spin-polarised): from 29 s (36 atoms, 30 k-points, 5 steps) to 8.8 min (90 atoms, 9 k-points, cell with vacuum, 6 steps) on 16 vCPUs, summing to 40 min.", "r²SCAN+U single point with band energies, 3 runs (spin-polarised, cell with vacuum): from 2.3 min (90 atoms, 12 k-points, bands at 20 k-points) to 11 min (108 atoms, 6 k-points, bands at 17 k-points) on 16 vCPUs, summing to 23 min.", "r²SCAN+U single point with band energies, 2 runs (18 atoms, bands at 1 k-point, spin-polarised): 16 s (3×3×3 k-mesh) and 20 s (36 k-points) on 4 vCPUs (Intel Xeon).", "HSE06 single point with band energies (18 atoms, 3×3×3 k-mesh, bands at 1 k-point, spin-polarised): 95 s on 16 vCPUs (Intel Xeon).", "HSE06 single point, 3 runs (4 k-points, spin-polarised, cell with vacuum): from 1.7 min (54 atoms) to 7.3 min (72 atoms) on 16 vCPUs, summing to 11 min.", "Together these used 34 vCPU-hours.", "These runs were for 3 cuts of its faces together."]}}